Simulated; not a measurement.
{"formula": "FeScO3", "space_group": "P6_3/mmc", "property": "electronic permittivity and Born charges", "method": {"name": "HSE06 perturbation theory, with the ions held, on the structure from r²SCAN+U (U = 2.5 eV on Fe), in its magnetic order and averaged over that order's domains", "program": "dft", "known_error": "In our tests of HSE06 on 15 magnetic insulators, beside four in which it gave no value or didn't finish, the electronic permittivity was typically 6% from the measured one, and no crystal's mean error was much over 10%, except in two compounds of Eu, whose values were 20 and 51% too high."}, "notes": ["The indices and the reflectance, at normal incidence, hold well below the gap and above the vibrations, and the polarisability is by Clausius and Mossotti's relation. A single permittivity is a mean over directions, and the single index and the reflectance follow from the mean electronic permittivity. The principal indices are listed lowest first, and the birefringence is their spread.", "Tensors have x along a and y in the plane of a and b, and a Born tensor is that of the atom at its site's listed position, with a row for each direction of the field. An element's sites are numbered in the structure's order.", "The structure's stability wasn't tested in HSE06.", "The remaining notes are on the crystal's structure and ground state.", "Another structure of this formula, one from the Materials Project in space group P6_3cm, lies 10 meV per atom below the crystal.", "In our tests on oxides, the gap in r²SCAN with a U missed measured ones by 0.5 eV on average, and was about as often too wide as too narrow.", "r²SCAN+U can choose the wrong magnetic order, or give one to a crystal that really has none."], "caution": "The crystal's structure or ground state is in some doubt; see the notes after the results.", "structure": {"cell": {"a": 3.309, "c": 11.898}, "sites": [["Fe", "2c", "1/3", "2/3", 0.25], ["Sc", "2a", 0, 0, 0], ["O", "2b", 0, 0, 0.25], ["O", "4f", "1/3", "2/3", 0.0823]], "relaxed_in": "r²SCAN+U (U = 2.5 eV on Fe)", "starting_structure": "a calculated one from the Alexandria database"}, "values": {"electronic_permittivity": 4.68, "refractive_index": 2.16, "principal_refractive_indices": [2.144, 2.172, 2.172], "birefringence": 0.027, "reflectance_below_the_gap": 0.135, "electronic_polarisability_Å3_per_formula_unit": 7.42, "electronic_permittivity_tensor": [[4.72, 0, 0], [0, 4.72, 0], [0, 0, 4.6]], "born_charges_e": [{"site": "Fe", "mean": 3.54, "tensor": [[3.25, 0, 0], [0, 3.25, 0], [0, 0, 4.12]]}, {"site": "Sc", "mean": 3.89, "tensor": [[4.11, 0, 0], [0, 4.11, 0], [0, 0, 3.46]]}, {"site": "O1", "mean": -2.28, "tensor": [[-2.65, 0, 0], [0, -2.65, 0], [0, 0, -1.54]]}, {"site": "O2", "mean": -2.58, "tensor": [[-2.36, 0, 0], [0, -2.36, 0], [0, 0, -3.02]]}]}, "ground_state": {"method": "r²SCAN+U", "program": "dft", "energy_above_hull_meV_per_atom": 33, "magnetic_order": "antiferromagnetic"}, "notes_on_the_results": {"notes": ["The remaining notes are on the crystal's structure and ground state.", "A non-collinear magnetic order, of which none was calculated, is likely to be lower.", "In its magnetic order, a distortion shifts atoms by up to 0.02 Å, which is averaged out in the structure that is given."]}, "run_times": {"this_property": ["HSE06 single point (40 atoms, 12 k-points, spin-polarised): 4.2 min on 16 vCPUs (Intel Xeon).", "HSE06 DFPT permittivity and Born charges with their ground state (40 atoms, 12 k-points, further k-points of its own for the field's response, spin-polarised): 13 min on 32 vCPUs (Intel Xeon).", "Together these used 8.0 vCPU-hours."]}}